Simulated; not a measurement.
{"formula": "Cu4SnP10", "space_group": "R3m", "property": "point defect", "of": {"defect": "Cu vacancy", "site": ["Cu", "9b", 0.1632, 0.8368, 0.2067]}, "method": {"name": "r²SCAN supercell at one k-point, searched from several starting structures in PBEsol, corrected for its size, and set against HSE06's band edges", "program": "VASP 6.6.1, with our DFT code for the band edges and the permittivity, and pydefect 0.10.1 for the correction", "known_error": "This sort of defect wasn't checked systematically, but donors' levels deeper than 0.1 eV were 0.4 eV from measured ones on average, and anion vacancies' 0.6 eV; formation energies were 0.5 eV off for Schottky and Frenkel pairs, nearly all in halides, and a like calculation of neutral oxygen vacancies was 0.8 eV off."}, "notes": ["Charges from +3 to −1 were calculated, in a supercell of 60 atoms whose images lie 10.3 Å apart. There, at one mean-value k-point, away from Γ, VASP relaxed twelve defect structures with PBEsol, and then, with r²SCAN, the best at each charge that the defect held. A relaxation stops, often at its first step in the second functional, once it is predicted to gain under 4 meV more in the first or 8 meV in the second, and that gain is counted. One that runs out of steps may have up to 50 meV left. The size correction (after Kumagai and Oba) uses a static permittivity of 15.1 to 16.4 by axis. Of two sites it is on the one that is lowest at a charge of +1, by 0.50 eV in PBEsol. Its other charges were started only there, and on another site its levels may differ."], "structure": {"cell": {"a": 7.276, "c": 17.762}, "sites": [["Cu", "3a", 0, 0, 0], ["Cu", "9b", 0.1632, 0.8368, 0.2067], ["Sn", "3a", 0, 0, 0.4279], ["P", "3a", 0, 0, 0.873], ["P", "9b", 0.1631, 0.8369, 0.832], ["P", "9b", 0.1647, 0.8353, 0.7092], ["P", "9b", 0.1713, 0.8287, 0.3326]], "relaxed_in": "r²SCAN", "starting_structure": "a calculated one from the Materials Project"}, "values": {"host_band_gap_eV": 1.04, "stable_charges": [0, -1], "transition_levels": [{"charges": "0/-1", "above_valence_band_eV": 0.02, "below_conduction_band_eV": 1.02, "kind": "shallow acceptor"}], "formation_energy_with_fermi_level_at_valence_band_top_eV": {"0": 1.4, "-1": 1.42}, "formation_energy_with_fermi_level_in_mid_gap_eV": 0.9, "growth_for_these_energies": {"favours_the_defect": "most", "chemical_potentials_from_elements_at_0_K_eV": {"Cu": -0.56}, "in_equilibrium_with": ["solid Cu₂P₇ from the Materials Project", "solid SnP from our own calculations"]}, "opposite_growth": {"chemical_potentials_from_elements_at_0_K_eV": {"Cu": -0.06}, "in_equilibrium_with": ["elemental Sn", "solid Cu₂P from Alexandria"], "adds_to_formation_energy_eV": 0.5}}, "ground_state": {"method": "r²SCAN", "program": "our DFT code", "energy_above_hull_meV_per_atom": 0, "magnetic_order": "none"}, "notes_on_the_results": {"notes": ["Aligned by the mean electrostatic potential, HSE06's valence-band top lies 0.39 eV below r²SCAN's, and its conduction-band bottom 0.05 eV above r²SCAN's, whose gap is 0.60 eV with the supercell's settings. These values leave out spin–orbit coupling, which hardly changes the ground state's gap. Unless it is said below, a deep level stays put while those edges move, so its depth changes by that edge's shift.", "The level (0/−1) is shallow: no deeper state of its hole was found by a search that began in PBEsol, and a hydrogen-like model with a calculated band mass of 0.43 free-electron masses binds it by roughly 0.023 eV.", "At a charge of −1, its 3 nearest P (at first 2.23 Å away) move about 0.05 Å inwards.", "The remaining notes are on the crystal's structure and ground state.", "At its size, the gap in r²SCAN is typically 20 to 40% too narrow, by our tests, and can be under half the real one."]}, "run_times": {"this_property": ["Our DFT code, r²SCAN single point (15 atoms, 50 k-points): 9 s on 4 vCPUs (Intel Xeon Platinum 8488C).", "Our DFT code, HSE06 single point with band energies (15 atoms, 4×4×4 k-mesh, bands at 2 k-points): 75 s on 16 vCPUs (AMD EPYC).", "Our DFT code, r²SCAN single point with band energies (15 atoms, 4×4×4 k-mesh, bands at 4 k-points): 8 s on 4 vCPUs (AMD EPYC).", "Our DFT code, r²SCAN DFPT Γ-point phonons, permittivity and Born charges with their ground state (15 atoms, 108 k-points, 6×6×6 k-mesh for the density and further k-points of its own for the field's response): 2.6 min on 16 vCPUs (AMD EPYC).", "pydefect, finite-size charge corrections, 11 runs: 2 to 3 s each on 4 vCPUs, summing to 30 s.", "Its runs, timed or not, include those on the perfect crystal, and any on an element, but not those behind its hull of competing phases."]}}